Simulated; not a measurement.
{"formula": "ZnGaAlSe4", "space_group": "I-4", "property": "effective masses", "method": {"name": "r²SCAN without spin–orbit coupling or phonons, as the bare bands' conductivity masses, averaged over each edge's carriers at 300 K", "program": "The DFT code and BoltzTraP2 26.3.1", "known_error": "In our tests against HSE06 with spin–orbit coupling, r²SCAN's mean masses were 8% off for the electrons of 12 semiconductors and 13% off for the holes of nine, which were mostly too light."}, "notes": ["A carrier's mass is the harmonic mean over directions.", "The distance to the next band is the least at one k-point, among the states within 0.1 eV of the edge.", "Spin–orbit coupling splits a degenerate valence top, and can make the holes' density-of-states mass lighter.", "The remaining notes are on the crystal's structure and ground state.", "The gap in r²SCAN is typically 20 to 30% too narrow, by our tests."], "caution": "The crystal's structure or ground state is in some doubt; see the notes after the results.", "values": {"electron_mass_mₑ": 0.21, "electron_masses_by_direction_mₑ": {"in the ab plane": 0.19, "along c": 0.24}, "electron_density_of_states_mass_mₑ": 0.2, "effective_density_of_conduction_states_at_300_K_per_cm3": 2.2e+18, "conduction_bottom_at": "Γ", "distance_to_the_next_conduction_band_eV": 0.79, "hole_mass_mₑ": 0.7, "hole_masses_by_direction_mₑ": {"in the ab plane": 0.6, "along c": 1.0}, "hole_density_of_states_mass_mₑ": 2.5, "effective_density_of_valence_states_at_300_K_per_cm3": 9.9e+19, "valence_top_at": "Γ", "distance_to_the_next_valence_band_eV": 0.0}, "structure": {"cell": {"a": 5.456, "c": 11.304}, "sites": [["Zn", "2a", 0, 0, 0], ["Ga", "2c", 0, 0.5, 0.25], ["Al", "2d", 0, 0.5, 0.75], ["Se", "8g", 0.2343, 0.2373, 0.6211]], "relaxed_in": "r²SCAN", "starting_structure": "a calculated one from the Alexandria database"}, "ground_state": {"method": "r²SCAN", "program": "dft", "energy_above_hull_meV_per_atom": 10, "magnetic_order": "none"}, "notes_on_the_results": {"notes": ["Two bands meet at the valence top, to within 5 meV.", "The remaining notes are on the crystal's structure and ground state.", "Another structure of this formula, one from OQMD in space group I-4 too but with its atoms arranged differently, lies 9 meV per atom below the crystal."]}, "run_times": {"this_property": ["r²SCAN single point with band energies, 2 runs (7 atoms, 75 k-points): 9 s (bands at 67 k-points) and 11 s (bands at 106 k-points) on 4 vCPUs (AMD EPYC).", "r²SCAN single point with band energies, 4 runs (7 atoms, 75 k-points): from 10 s to 17 s (both of those: bands at 320 k-points) on 16 vCPUs (AMD EPYC), summing to 58 s.", "BoltzTraP2, band interpolation and Boltzmann transport (7 atoms, 4 bands, 689 irreducible k-points): 36 s on 4 vCPUs (AMD EPYC).", "Together these used 19 vCPU-minutes."]}}